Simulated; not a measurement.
{"formula": "Mg2CuGe2", "space_group": "C2/m", "property": "optical response and colour of a metal", "method": {"name": "r²SCAN", "program": "dft", "known_error": "In our tests on 21 metals, its reflectance near 633 nm missed the measured one by 4 percentage points in the median, but by 19 to 28 in copper, TiN and AuAl₂, and in an earlier test by 38 in VN."}, "notes": ["The spectrum is that of independent particles, without local fields or spin–orbit coupling. The free electrons' damping isn't calculated, but taken as 0.1 eV. The transitions between bands are smeared by 0.1 eV, and their lifetimes, which would smooth peaks and dips, are left out.", "A reflectance is a flat surface's at normal incidence, and the colour is that of its mirror reflection in daylight. They and ε are means over polarisations. The film is free-standing and has that mean ε, and the sunlight is AM1.5G. The sphere is far smaller than the wavelength, and a value for a range is a mean over photon energy.", "r²SCAN puts the filled d bands of Cu too high, so any transitions from them begin too low, in a true metal by some tenths of an eV.", "The lowest plasmon is taken as the first energy at which ε₁ rises through zero with an ε₂ under 2, or under 5 if that zero is sharp. The strongest peak of energy loss can lie far higher. Over 8 eV ε₁ often grazes zero, so the plasmon can be many eV wide, and another zero could have counted. Its energy hasn't been tested against measurement."], "values": {"unscreened_plasma_energy_of_free_electrons_eV": 4.83, "least_unscreened_plasma_energy_over_polarisations_eV": 3.95, "polarisation_of_plasmon_and_onset": "in the direction in which the crystal conducts best", "lowest_plasmon_eV": 15.26, "interband_onset_eV": null, "reflectance_percent": {"450 nm": 60, "550 nm": 52, "633 nm": 49, "650 nm": 49}, "permittivity_at_633_nm": {"ε1": 10, "ε2": 24}, "interband_ε2": {"0.5 eV": 18, "0.75 eV": 14, "1 eV": 12, "1.25 eV": 15, "1.5 eV": 18, "2 eV": 24, "3 eV": 25, "5 eV": 7.0}, "colour_CIELAB": {"L*": 78, "a*": 0, "b*": -7, "C*": 7}, "sunlight_absorbed_by_an_opaque_piece_percent": 45, "daylight_through_a_10_nm_film_percent": 18, "width_of_hyperbolic_range_eV": 0.04, "absorption_of_a_small_sphere_in_water_um2_per_um3": {"400 to 700 nm": 8.4, "700 to 1350 nm": 6.6}, "mean_interband_ε2_from_800_to_2500_nm": 15}, "structure": {"cell": {"a": 9.857, "b": 4.116, "c": 9.769, "beta": 117.69}, "sites": [["Mg", "4i", 0.0066, 0, 0.3276], ["Mg", "4i", 0.1867, 0, 0.1076], ["Cu", "4i", 0.278, 0, 0.651], ["Ge", "4i", 0.3582, 0, 0.4335], ["Ge", "4i", 0.4747, 0, 0.1167]], "relaxed_in": "r²SCAN", "starting_structure": "a calculated one from the Alexandria database"}, "ground_state": {"method": "r²SCAN", "program": "dft", "energy_above_hull_meV_per_atom": 72, "magnetic_order": "none"}, "notes_on_the_results": {"notes": ["The free electrons' plasma energy is 4.83 eV (5.5 along b, 4.9 at 9° from a and 3.9 nearly perpendicular to the ab plane). The plasmon is given for light polarised in the direction in which the crystal conducts best. That polarisation's ε₁ first rises through zero at 1.38 eV, but with an ε₂ of 12 that is too damped to count as a plasmon. The lowest zero that is sharp, or has little loss, is the plasmon at 15.26 eV.", "Up to 8 eV, the mean ε₂ of the transitions between bands has a local peak of 28 at 2.8 eV. For light polarised in the direction in which the crystal conducts best, the ε₂ of the transitions between bands is already over 1 at 0.3 eV, the lowest energy that is looked at, so no onset is given. A clear window, in which it stays under 1 just above the plasmon, is looked for only where the plasmon lies under 5 eV.", "At 633 nm, by axis, ε is 5.3 + 47i at 15° from c, 7.3 + 11i along b and 18 + 16i at 43° from a. Depending on the polarisation, the reflectance runs from 37 to 65%, a contrast of 28 points.", "Between 0.5 and 5 eV, a small sphere of it in water absorbs with its most prominent peak at 1.26 eV, where its cross-section for each volume is 7.9 μm² per μm³ and ε is −2.7 + 12i for the polarisation that absorbs most. By 5 eV that cross-section has risen further, to 67. The sphere's plasmon needs ε₁ near −3.5 and a small ε₂.", "From 2.04 eV to 3.00 eV, ε₁ is negative for one polarisation and positive for another, and that is the widest of several such stretches. But to count as hyperbolic it has to be larger in size than ε₂ in both, and no such range is 0.05 eV wide. Within that stretch it comes nearest at 2.72 eV, where ε is −9.3 + 23i at 12° from c and 11 + 26i along b.", "The remaining notes are on the crystal's structure and ground state.", "The crystal's relaxation began in space group P-1 with 10 atoms in the primitive cell, and ended within 0.03 Å of the higher symmetry of space group C2/m."]}, "run_times": {"this_property": ["r²SCAN single point with independent-particle optics (10 atoms, 440 k-points, 120 bands, k·p interpolation between the k-points): 67 s on 16 vCPUs (AMD EPYC)."]}}